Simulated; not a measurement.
{"formula": "LiCaSi2", "space_group": "Pnma", "property": "surface energy and work function", "of": {"face": "(1 0 0)", "terminations": ["2 Li, with Ca at 1.06 Å beneath it as cut", "Ca, with Si at 0.27 Å beneath it as cut"]}, "method": {"name": "r²SCAN on a slab", "program": "dft", "known_error": "In our r²SCAN tests, work functions were 0.2 eV too low on average and up to 0.7 (37 faces of 16 crystals), and five elements' mean surface energies within 21% of measurement; compounds' are untested."}, "notes": ["The surface stress is rough: in our test on one face of a metal, it went from 0.8 to 1.9 N/m with the mesh and the thickness.", "The slab's two sides differ, so its energy and stress are their means, and any pair of numbers is in the order of the terminations.", "The slab is bare and stoichiometric. A learned potential (PET-OMat) chose its cut and starting positions, from which r²SCAN relaxed it, with its middle held. A reconstruction may have been missed, and no other thickness was tried."], "structure": {"cell": {"a": 7.953, "b": 3.802, "c": 10.638}, "sites": [["Li", "4c", 0.0011, 0.25, 0.1119], ["Ca", "4c", 0.3671, 0.25, 0.8641], ["Si", "4c", 0.2688, 0.25, 0.5685], ["Si", "4c", 0.3328, 0.25, 0.1734]], "relaxed_in": "r²SCAN", "starting_structure": "a measured one from the Crystallography Open Database", "slab": {"atoms": 32, "thickness_A": 15.9, "surface_cell": {"a": 3.8, "b": 10.64, "gamma": 90.0}}}, "values": {"mean_surface_energy_J_per_m2": 0.93, "work_function_eV": [2.89, 3.56], "mean_tensile_surface_stress_averaged_over_directions_N_per_m": -0.3, "outer_atoms_move_out_from_slab_middle_A": [{"Li": -0.06}, {"Ca": -0.46}]}, "ground_state": {"method": "r²SCAN", "program": "dft", "energy_above_hull_meV_per_atom": 0, "magnetic_order": "none"}, "notes_on_the_results": {"notes": ["The cut breaks 14.8 Ca–Si (3.08 to 3.27 Å), 12.4 Li–Si (2.65 to 2.72 Å) and 9.9 Li–Ca (3.45 to 3.50 Å) bonds per nm², for the two new faces together.", "Another cut of this face gives 0.86 J/m²."]}, "run_times": {"this_property": ["The learned potential PET-OMat, first guess at the structure, which DFT may not use (16 atoms): 11 s on 4 vCPUs (Intel Xeon).", "The learned potential PET-OMat, screening and relaxations of candidate slabs, 3 runs (at most 112 atoms): from 39 s (1 face) to 4.3 min (14 faces) on 16 vCPUs (AMD EPYC), summing to 6.2 min.", "r²SCAN relaxation in a fixed cell, 5 runs (cell with vacuum): from 14 s (16 atoms, 50 k-points, 5 steps) to 46 s (32 atoms, 40 k-points, 5 steps) on 16 vCPUs (Intel Xeon), summing to 2.8 min.", "r²SCAN single point, 8 runs: from 9 s (16 atoms, 105 k-points, cell with vacuum) to 77 s (32 atoms, 90 k-points, cell with vacuum) on 16 vCPUs, summing to 4.4 min.", "Together these used 3.6 vCPU-hours.", "These runs were for 5 cuts of its faces together."]}}